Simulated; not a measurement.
{"formula": "FeSi3", "space_group": "P2_1/m", "property": "optical response and colour of a metal", "method": {"name": "r²SCAN", "program": "dft", "known_error": "In our tests on 21 metals, its reflectance near 633 nm missed the measured one by 4 percentage points in the median, but by 19 to 28 in copper, TiN and AuAl₂, and in an earlier test by 38 in VN."}, "notes": ["The spectrum is that of independent particles, without local fields or spin–orbit coupling. The free electrons' damping isn't calculated, but taken as 0.1 eV. The transitions between bands are smeared by 0.1 eV, and their lifetimes, which would smooth peaks and dips, are left out.", "A reflectance is a flat surface's at normal incidence, and the colour is that of its mirror reflection in daylight. They and ε are means over polarisations. The film is free-standing and has that mean ε, and the sunlight is AM1.5G. The sphere is far smaller than the wavelength, and a value for a range is a mean over photon energy.", "The lowest plasmon is taken as the first energy at which ε₁ rises through zero with an ε₂ under 2, or under 5 if that zero is sharp. The strongest peak of energy loss can lie far higher. Over 8 eV ε₁ often grazes zero, so the plasmon can be many eV wide, and another zero could have counted. Its energy hasn't been tested against measurement.", "The remaining notes are on the crystal's structure and ground state.", "r²SCAN puts the magnetic metals Cr, Fe and Co too low in energy beside many of their compounds, so one that has been made can seem unstable, most of all where that element is among its competing phases."], "values": {"unscreened_plasma_energy_of_free_electrons_eV": 1.68, "least_unscreened_plasma_energy_over_polarisations_eV": 1.07, "polarisation_of_plasmon_and_onset": "in the direction in which the crystal conducts best", "lowest_plasmon_eV": 20.9, "interband_onset_eV": null, "reflectance_percent": {"450 nm": 49, "550 nm": 47, "633 nm": 49, "650 nm": 50}, "permittivity_at_633_nm": {"ε1": 16, "ε2": 20}, "interband_ε2": {"0.5 eV": 8.8, "0.75 eV": 11, "1 eV": 15, "1.25 eV": 17, "1.5 eV": 19, "2 eV": 20, "3 eV": 22, "5 eV": 17}, "colour_CIELAB": {"L*": 74, "a*": 2, "b*": -2, "C*": 2}, "sunlight_absorbed_by_an_opaque_piece_percent": 51, "daylight_through_a_10_nm_film_percent": 22, "width_of_hyperbolic_range_eV": 0.0, "absorption_of_a_small_sphere_in_water_um2_per_um3": {"400 to 700 nm": 7.3, "700 to 1350 nm": 2.6}, "mean_interband_ε2_from_800_to_2500_nm": 14}, "structure": {"cell": {"a": 4.457, "b": 3.864, "c": 6.332, "beta": 92.26}, "sites": [["Fe", "2e", 0.149, 0.25, 0.1064], ["Si", "2e", 0.0131, 0.25, 0.7363], ["Si", "2e", 0.3468, 0.25, 0.4491], ["Si", "2e", 0.6493, 0.25, 0.052]], "relaxed_in": "r²SCAN", "starting_structure": "a calculated one from the Alexandria database"}, "ground_state": {"method": "r²SCAN", "program": "dft", "energy_above_hull_meV_per_atom": 127, "magnetic_order": "none"}, "notes_on_the_results": {"notes": ["The free electrons' plasma energy is 1.68 eV (2.3 along b, 1.4 at 17° from a and 1.1 at 19° from c). The plasmon is given for light polarised in the direction in which the crystal conducts best. That polarisation's ε₁ first rises through zero at 0.41 eV, but with an ε₂ of 23 that is too damped to count as a plasmon. The lowest zero that is sharp, or has little loss, is the plasmon at 20.90 eV.", "Up to 8 eV, the mean ε₂ of the transitions between bands has local peaks of 21 at 1.9 eV, 22 at 3.0 eV and 20 at 4.4 eV. For light polarised in the direction in which the crystal conducts best, the ε₂ of the transitions between bands is already over 1 at 0.3 eV, the lowest energy that is looked at, so no onset is given. A clear window, in which it stays under 1 just above the plasmon, is looked for only where the plasmon lies under 5 eV.", "At 633 nm, depending on the polarisation, the reflectance runs from 46 to 52%, a contrast of 6 points.", "The absorption of a small sphere of it in water has no strong, clear peak between 0.5 and 5 eV, but rises to 32 μm² per μm³ by 5 eV. The sphere's plasmon needs ε₁ near −3.5 and a small ε₂.", "From 4.53 eV to 4.90 eV, ε₁ is negative for one polarisation and positive for another, and that is the widest of several such stretches. But to count as hyperbolic it has to be larger in size than ε₂ in both, and no such range is 0.05 eV wide. Within that stretch it comes nearest at 4.61 eV, where ε is −1.1 + 19i along a and 1.2 + 21i perpendicular to the ab plane."]}, "run_times": {"this_property": ["r²SCAN single point with independent-particle optics (8 atoms, 560 k-points, 45 empty bands): 23 min on 4 vCPUs (AMD EPYC)."]}}